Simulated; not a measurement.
{"subject": "Segregation of O to the coincidence interface of Mo(110) with TiN(001)", "series": ["Guests at the coincidence interface of Mo(110) with TiN(001), in which the guest changes", "O at the interfaces of Mo (bcc), in which the other material or the faces that meet changes"], "method": "Plane-wave PAW r²SCAN, at a cutoff of 540 eV, with no spin–orbit coupling, zero-point energy or entropy. The periodic cell has 150 sites and one guest for every 0.84 nm² of the interface, 8.2 Å from its images. Its size is fixed, and its second interface, whose atoms are held, is 13.4 Å away across the Mo. The learned potential PET-MAD proposed forms at the interface from 70 starts. r²SCAN relaxed 7 of those forms, mostly the likeliest to be lowest. The perfect crystal, in a cell of 128 sites, was searched likewise. The starts had the guest both on sites and in holes, and an atom that it replaces goes to the perfect crystal. A guest beside a vacancy wasn't tried, and a large one may lie lower there. Nor was it tried on the sites of the TiN or inside that, where it may lie lower. Relaxations ran to 0.015 eV/Å, looser than the program's default, on 5 k-points with a Gaussian smearing of 0.25 eV. Each energy is a single point on 30 k-points, at a smearing of 0.15 eV, with a search for lower electronic states, extrapolated to no smearing. In those the program solves a few k-points and interpolates to the rest, which isn't its default, and the search's trials take a coarser mesh. The other cells' meshes are about as dense. The other methods are such single points on r²SCAN's lowest structures, scaled to their own volume of Mo: PBEsol (510 eV, lengths × 0.9932) and RPBE (510 eV, lengths × 1.008). Neighbours are an element's atoms up to 1.25 times as far as its nearest. A segregation energy is a form's energy less that of the guest's lowest form in the perfect crystal, so a negative one means that the interface binds it. Whether the guest would dissolve or precipitate isn't tested.", "known_errors": "In our tests on 6 cases at interfaces, twice the area moved the lowest segregation energy by 0.04 eV on average (8% of the mean size, and at most 0.11 eV), and the change in the work of separation by 0.07 eV on average (8% of the mean size, and at most 0.18 eV). Harder searches on other potentials found a form over 0.05 eV lower, in the bulk or at the interface, in none of 20 random cases, and on the faces in 4 of 20. None of those tests had a compound wire or SiO2. ", "lab_check": "Too few measurements could be compared to pass or fail our segregation energies at interfaces. Against the only one, a loosely measured enthalpy at Al's interface with Al₂O₃, r²SCAN bound the guest too weakly, by 57% of the measured size.", "clean_interface": {"method": "r²SCAN", "surface_cells_of_wire_and_partner": [12, 10], "angle_between_their_shortest_lattice_vectors_deg": 26.2, "wire_strain_percent": 0, "partner_principal_strains_percent": [-1.9, -4.1], "wire_thickness_A": 13.4, "partner_thickness_A": 8.8, "wire_atoms_in_a_full_layer": 12, "wire_atoms_added_at_the_interface": -2, "wires_outer_layers": [{"atoms": 10, "spacing_from_the_partners_first_layer_A": 2.15}], "pairs_across_the_interface": {"Mo-N": {"shortest_A": 2.19, "within_2.7_A": {"pairs_per_nm2": 11.9, "mean_A": 2.21}}, "Mo-Ti": {"shortest_A": 2.7, "within_3.77_A": {"pairs_per_nm2": 47.5, "mean_A": 2.96}}}, "parted_face": "The faces keep the interface's own arrangement or number of atoms, so they aren't both perfect.", "work_of_adhesion_against_a_perfect_face_J_m2": 2.2, "work_of_parting_one_layer_within_the_wire_J_m2": 5.0, "found_by": "learned potentials' searches over translations and the number of the wire's atoms, with the lowest forms relaxed in r²SCAN. The orientation and termination were chosen, and the interface was kept sharp."}, "in_the_perfect_crystal": [{"form": "interstitial", "r²SCAN": {"nearest_site_of_the_clean_cell_A": 1.61, "guest_to_neighbours_A": {"Mo": [1.93, 1.93, 2.07, 2.07]}, "guest_Voronoi_volume_A3": 9.9, "largest_move_of_the_host_A": 0.32, "guest_Bader_charge_e": -1.27}}, {"form": "in place of Mo", "r²SCAN": {"site_without_the_guest": {"neighbours": "14 Mo at a mean 2.91 Å", "Voronoi_volume_A3": 15.6}, "guest_off_that_site_A": 1.3, "guest_to_neighbours_A": {"Mo": [2.03, 2.18, 2.18, 2.19, 2.19]}, "guest_Voronoi_volume_A3": 13.4, "largest_move_of_the_host_A": 0.18, "guest_Bader_charge_e": -1.2, "above_the_lowest_eV": 0.32}}], "at_the_interface": [{"form": "interstitial, 1.0 Å from the plane", "such_places_per_nm2": 2.37, "r²SCAN": {"nearest_site_of_the_clean_cell_A": 1.79, "guest_to_neighbours_A": {"Mo": [2.08, 2.1, 2.11, 2.32], "Ti": [2.1], "N": [2.73, 2.9, 2.98, 3.12]}, "guest_Voronoi_volume_A3": 11.2, "largest_move_of_the_host_A": 0.29, "guest_Bader_charge_e": -1.28, "segregation_energy_eV": -2.72}}, {"form": "interstitial, 0.8 Å from the plane", "such_places_per_nm2": 1.19, "r²SCAN": {"nearest_site_of_the_clean_cell_A": 1.78, "guest_to_neighbours_A": {"Ti": [1.96], "Mo": [2.14, 2.14, 2.26, 2.27]}, "guest_Voronoi_volume_A3": 11.2, "largest_move_of_the_host_A": 0.18, "guest_Bader_charge_e": -1.26, "segregation_energy_eV": -2.66}}, {"form": "interstitial, 0.9 Å from the plane", "such_places_per_nm2": 2.37, "r²SCAN": {"nearest_site_of_the_clean_cell_A": 1.83, "guest_to_neighbours_A": {"Ti": [2.03], "Mo": [2.08, 2.09, 2.12, 2.56], "N": [2.63, 2.89, 2.93, 3.16]}, "guest_Voronoi_volume_A3": 11.3, "largest_move_of_the_host_A": 0.26, "guest_Bader_charge_e": -1.27, "segregation_energy_eV": -2.65}}, {"form": "interstitial, 0.8 Å from the plane", "such_places_per_nm2": 2.37, "r²SCAN": {"nearest_site_of_the_clean_cell_A": 1.83, "guest_to_neighbours_A": {"Ti": [1.97], "Mo": [2.11, 2.14, 2.26, 2.35]}, "guest_Voronoi_volume_A3": 11.2, "largest_move_of_the_host_A": 0.15, "guest_Bader_charge_e": -1.27, "segregation_energy_eV": -2.65}}, {"form": "interstitial, 0.9 Å from the plane", "such_places_per_nm2": 2.37, "r²SCAN": {"nearest_site_of_the_clean_cell_A": 1.62, "guest_to_neighbours_A": {"Mo": [2.02, 2.03, 2.36], "Ti": [2.15, 2.15], "N": [2.49, 2.54]}, "guest_Voronoi_volume_A3": 11.8, "largest_move_of_the_host_A": 0.42, "guest_Bader_charge_e": -1.25, "segregation_energy_eV": -2.58}}, {"form": "interstitial, 1.1 Å from the plane", "such_places_per_nm2": 2.37, "r²SCAN": {"nearest_site_of_the_clean_cell_A": 1.78, "guest_to_neighbours_A": {"Mo": [2.08, 2.15, 2.19, 2.22], "Ti": [2.11], "N": [2.61, 2.89, 3.15]}, "guest_Voronoi_volume_A3": 11.4, "largest_move_of_the_host_A": 0.32, "guest_Bader_charge_e": -1.27, "segregation_energy_eV": -2.57}}], "lowest_form": {"segregation_energy_eV": {"r²SCAN": -2.72, "PBEsol": -2.67, "RPBE": -2.51}, "agreement": "The methods agree on the sign. In r²SCAN, PBEsol and RPBE the interface binds the guest. They span 0.21 eV, or 8% of the largest."}, "cohesion": {"method": "The cell is parted between its two materials by 13 Å of vacuum, with a dipole correction, and relaxed. The change in the work of separation is the guest's energy on the faces less that in its lowest form at the interface (Rice and Wang's measure), so a positive one strengthens it and a negative one embrittles it. This is ideal brittle parting, with no plasticity, and it matters only as far as the guest gathers there. r²SCAN relaxed 7 of the potential's forms on the faces. Places that would also send a loosely bound Mo atom of the face to the perfect crystal aren't counted. The two materials stay joined at the cell's second interface.", "lab_check": "This sort missed its lab check, of the sign of a guest's effect on adhesion. With the guest in the lowest form that counted on either face, r²SCAN (in some cases r²SCAN+rVV10) had the right sign in 12 of 13 cases where it lowers a measured adhesion, and in 6 of 11 where it raises one (3 of 11 before we found values on oxides' faces unsound, and stopped counting them). With the guest kept on the wire's face those were 9 of 13 and 9 of 11. Most of the measurements are loose, and a bare face can be far more reactive than a real one.", "doubts": ["Some of these results are doubtful; see the notes after them."], "with_the_guest_on_the_face_of_the_wire": {"form": "added, 1.0 Å beyond the outermost plane of the face of Mo", "r²SCAN": {"guest_to_neighbours_A": {"Mo": [1.99, 2.01, 2.12]}, "largest_move_of_the_host_A": 0.17, "guest_Bader_charge_e": -1.14, "change_in_work_function_eV": 0.07, "segregation_energy_eV": -4.43}, "change_in_work_of_separation_eV_per_guest": {"r²SCAN": -1.71, "PBEsol": -1.72, "RPBE": -1.89}, "at_this_coverage": {"r²SCAN": {"J_m2": -0.33, "percent_of_the_clean_work": -11.0}}, "agreement": "The methods agree on the sign. In r²SCAN, PBEsol and RPBE it lowers the work of separation of the interface. They span 0.18 eV, or 10% of the largest."}, "with_the_guest_on_the_face_of_the_other_material": {"form": "added, 2.2 Å beyond the outermost plane of the face of TiN", "r²SCAN": {"guest_to_neighbours_A": {"Ti": [1.64]}, "largest_move_of_the_host_A": 0.75, "guest_Bader_charge_e": -0.97, "change_in_work_function_eV": 1.28, "segregation_energy_eV": -3.22}, "change_in_work_of_separation_eV_per_guest": {"r²SCAN": -0.5, "PBEsol": -0.09, "RPBE": -0.83}, "at_this_coverage": {"r²SCAN": {"J_m2": -0.1, "percent_of_the_clean_work": -3.2}}, "agreement": "The methods agree on the sign. In r²SCAN, PBEsol and RPBE it lowers the work of this parting, which isn't the easiest. They span 0.74 eV, or 89% of the largest."}, "notes_on_the_results": {"doubts": ["So its faces are metastable, and the value of a guest that disturbs them is unsure by up to about 1.6 eV."]}}, "structure": {"about": "The lowest form at the interface, relaxed in r²SCAN, in Å, from the guest outwards. The interface is normal to z.", "cell": [[8.186, 0.0, 0.0], [1.819, 10.29, 0.0], [0.0, 0.0, 22.202]], "atoms": "O 0.00 0.00 0.00; Mo -2.06 -0.30 -0.04; Mo 2.00 -0.63 -0.15; Ti -0.04 -0.29 2.08; Mo 0.11 2.10 -0.15; Mo -0.34 0.46 -2.25; N -0.08 1.78 2.07; N 2.00 -0.27 2.08; Mo -0.16 -2.96 -0.12; N -2.08 -0.27 2.12; N 0.00 -2.34 2.06; Mo 0.63 -2.10 -2.34; Ti 1.96 1.80 2.02; Mo 2.44 0.55 -2.35; Ti -2.14 1.79 2.00; Ti 2.04 -2.33 2.08; Mo -2.14 -2.09 -2.24; Ti -2.01 -2.36 2.11; Mo -3.08 0.51 -2.29; Mo -1.20 3.13 -2.27; Mo 3.76 1.63 -0.10; Mo 1.50 3.06 -2.29; N -0.04 -0.28 4.22; Ti -0.12 3.83 2.04; Mo -3.82 -2.34 0.01; Mo -2.45 3.78 -0.03; Mo 3.27 -2.08 -2.32; Ti -0.08 1.79 4.20; Ti -4.13 -0.28 2.03; Ti 2.01 -0.28 4.21; Ti -2.09 -0.27 4.21; Mo -1.22 -0.79 -4.48; Mo 2.38 -4.10 0.01; Mo 2.18 4.21 -0.08; N 1.93 3.86 2.11; Mo 1.50 -0.78 -4.53; N 3.99 1.78 2.09; Ti 0.00 -2.34 4.25; Ti 0.06 -4.40 2.10; Mo 0.59 1.78 -4.51; N -2.19 3.82 2.13; N 1.96 1.78 4.19; N -2.13 1.78 4.16; Mo -2.31 -4.58 -0.03; N -4.07 -2.33 2.16; N 2.05 -2.33 4.25; N -2.04 -2.34 4.25; Mo -2.12 1.79 -4.52; N -2.00 -4.42 2.15; Mo -1.16 -4.64 -2.34; N 2.12 -4.38 2.18; Mo 1.49 -4.68 -2.32; Mo -0.32 -3.36 -4.53; N -0.13 3.84 4.20; Mo 4.25 3.10 -2.30; Ti 3.96 3.85 2.05; N -4.14 -0.28 4.19; Mo 3.33 1.81 -4.52; Ti 1.93 3.84 4.22; Mo -3.94 -0.78 -4.54; Ti 4.00 1.78 4.19; Ti -2.18 3.82 4.21; N 0.06 -4.39 4.25; Mo 2.43 -3.36 -4.54; Mo -0.32 4.36 -4.52; Ti -4.08 -2.33 4.24; Ti -4.03 -4.40 2.14; Mo -3.03 -3.35 -4.50; Ti -0.03 -0.27 6.38; Ti -2.00 -4.41 4.25; Ti 2.11 -4.39 4.27; Mo -3.96 -4.61 -2.27; N -0.08 1.78 6.36; N -2.09 -0.27 6.36; N 2.01 -0.27 6.39; Mo 2.43 4.36 -4.53; Mo -0.33 0.51 -6.74; N 0.01 -2.33 6.43; Ti 1.96 1.78 6.38; Ti -2.13 1.78 6.34; N 3.96 3.84 4.23; Mo -3.03 4.37 -4.51; Mo 0.60 -2.07 -6.73; Ti 2.04 -2.32 6.41; Ti -2.03 -2.33 6.43; Mo 2.43 0.50 -6.73; N -4.04 -4.40 4.27; Mo -2.14 -2.07 -6.75; Mo -3.03 0.50 -6.74; Ti -0.12 3.83 6.36; Mo -1.22 3.07 -6.74; Ti 4.04 -0.27 6.36; Mo 1.50 3.08 -6.73; N 1.92 3.84 6.39; N 4.01 1.78 6.36; N -2.18 3.84 6.36; Ti 0.06 -4.40 6.41; Mo 3.34 -2.07 -6.74; N -4.09 -2.33 6.40; N -1.99 -4.39 6.40; N 2.10 -4.39 6.43; Mo -1.23 -4.64 -6.74; Mo 1.51 -4.65 -6.73; Ti 3.95 3.83 6.42; Mo 4.26 3.07 -6.75; N -0.06 -0.22 8.58; Ti -0.05 1.84 8.53; Ti -2.07 -0.22 8.49; Ti -4.04 -4.40 6.44; N -2.13 1.78 8.36; Ti 1.97 -0.32 8.63; Ti -0.03 -2.36 8.59; N 1.96 1.78 8.54; Mo 1.50 -0.76 -8.92; Mo -3.94 -4.64 -6.74; Mo -1.22 -0.81 -8.98; Mo 0.59 1.75 -8.94; N -2.05 -2.30 8.61; N 2.06 -2.33 8.62; N -0.13 3.84 8.42; N -4.13 -0.27 8.42; Mo -2.13 1.79 -9.03; Ti -2.19 3.79 8.49; Mo -0.34 -3.35 -8.95; Ti 3.98 1.72 8.53; Ti 1.95 3.89 8.63; N 0.05 -4.40 8.62; Mo 3.34 1.82 -8.94; Ti -4.06 -2.31 8.53; Ti -2.02 -4.41 8.53; Mo -3.92 -0.79 -9.00; Ti 2.14 -4.36 8.59; Mo 2.45 -3.36 -8.95; Mo -0.34 4.36 -9.00; Mo -3.04 -3.36 -9.00; N 3.99 3.79 8.58; Mo 2.42 4.33 -8.92; Mo -3.04 4.38 -8.98; N -4.03 -4.42 8.61; Mo -0.34 0.38 10.92; Mo -2.12 -2.14 10.81; Mo 0.66 -2.06 -11.02; Mo 2.47 0.57 -11.07; Mo -3.07 0.50 11.09; Mo 1.46 3.00 -11.07; Mo -1.19 3.06 11.09; Mo 3.26 -2.07 -11.10; Mo 1.44 -4.66 -11.02; Mo -1.15 -4.66 -11.10; Mo 4.26 3.18 10.92; Mo -3.95 -4.59 10.81"}, "run_times": ["relaxations with the learned potential PET-MAD, which propose the guest's sites, 3 runs (128 to 150 atoms): 157 to 521 s each on 16 vCPUs (AMD EPYC).", "r²SCAN relaxation, 13 runs (128 to 151 atoms): 162 to 1,139 s each on 8 vCPUs (AMD EPYC, Intel Xeon).", "r²SCAN single point, with a search for lower electronic states, in the DFT code, 13 runs (128 to 151 atoms): 34 to 89 s each on one H200.", "PBEsol stresses of the perfect crystal, for its lattice, in the DFT code (1 atoms): 5 s on 16 vCPUs (AMD EPYC).", "PBEsol single point, with a search for lower electronic states, in the DFT code, 7 runs (128 to 151 atoms): 29 to 47 s each on one H200.", "RPBE stresses of the perfect crystal, for its lattice, in the DFT code (1 atoms): 4 s on 16 vCPUs (AMD EPYC).", "RPBE single point, with a search for lower electronic states, in the DFT code, 7 runs (128 to 151 atoms): 19 to 48 s each on one H200.", "r²SCAN relaxation, 11 runs (150 to 151 atoms): 19 to 35 s each on one H200.", "r²SCAN relaxation, 2 runs (149 to 151 atoms): 462 to 825 s each on 16 vCPUs (AMD EPYC).", "r²SCAN relaxation, 2 runs (150 atoms): 25 to 26 s each on one H100.", "r²SCAN single point, with a search for lower electronic states, in the DFT code, in which at least one calculation stopped for want of memory, 2 runs: 132 to 284 s each on 16 vCPUs (AMD EPYC, Intel Xeon).", "r²SCAN single point, with a search for lower electronic states, in the DFT code (150 atoms): 82 s on one H100.", "r²SCAN single point, with a search for lower electronic states, in the DFT code (151 atoms): 719 s on 32 vCPUs (AMD EPYC)."]}